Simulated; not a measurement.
{"formula": "Ce6Si4S17", "space_group": "P-1", "property": "a calculation that gave no result", "of": "relaxed structure and ground state", "method": {"name": "BEEF-vdW", "program": "VASP 6.6.1", "in_general": "The crystal is relaxed with density functional theory in VASP, a plane-wave PAW code, using BEEF-vdW, a nonlocal van der Waals functional that was trained on molecules, solids and surfaces, with spin. DFT starts from a learned potential's guess (PET-MAD or PET-OMat) where that lies near the starting structure, and from the starting structure too where the guess goes far. A few collinear magnetic orders are tried wherever a moment survives, and the relaxation keeps the starting symmetry unless such an order lowers it. All this is at 0 K, for perfectly ordered crystals, without zero-point energy, spin–orbit coupling or a Hubbard U. VASP gives the energies, forces and stresses, and our own optimiser moves the atoms and the cell, with the stress corrected for the finite cutoff."}, "notes": ["Its times may leave out other runs that it had begun."], "structure": {"relaxed_in": null, "starting_structure": "a measured one from the Crystallography Open Database", "before_relaxation": {"space_group": "P-1", "cell": {"a": 8.958, "b": 10.002, "c": 14.265, "alpha": 82.19, "beta": 86.89, "gamma": 89.51}, "sites": [["Ce", "2i", 0.0225, 0.2687, 0.4591], ["Ce", "2i", 0.0816, 0.5789, 0.1666], ["Ce", "2i", 0.1061, 0.8846, 0.8183], ["Ce", "2i", 0.3303, 0.9135, 0.3421], ["Ce", "2i", 0.372, 0.569, 0.6733], ["Ce", "2i", 0.4467, 0.2395, 0.0006], ["Si", "2i", 0.2311, 0.9382, 0.0987], ["Si", "2i", 0.25, 0, 0.5846], ["Si", "2i", 0.2513, 0.559, 0.9227], ["Si", "2i", 0.2735, 0.5567, 0.3949], ["S", "2i", 0.0097, 0.8719, 0.1133], ["S", "2i", 0.0137, 0.9964, 0.6229], ["S", "2i", 0.0422, 0.6473, 0.9524], ["S", "2i", 0.0718, 0.6453, 0.721], ["S", "2i", 0.1059, 0.7, 0.346], ["S", "2i", 0.1841, 0.4821, 0.5327], ["S", "2i", 0.2477, 0.1134, 0.1681], ["S", "2i", 0.2585, 0.3851, 0.8502], ["S", "2i", 0.2946, 0.8095, 0.5402], ["S", "2i", 0.2972, 0.4107, 0.3047], ["S", "2i", 0.3117, 0.1351, 0.4627], ["S", "2i", 0.3215, 0.9808, 0.9572], ["S", "2i", 0.3407, 0.5015, 0.0567], ["S", "2i", 0.3555, 0.0297, 0.7074], ["S", "2i", 0.3674, 0.7844, 0.1666], ["S", "2i", 0.3855, 0.7114, 0.8395], ["S", "2i", 0.4818, 0.652, 0.3981]]}}, "notes_on_the_results": {"notes": ["The electrons did not reach self-consistency."]}, "run_times": {"this_calculation": ["The learned potential PET-MAD, first guess at the structure, which DFT may not use (54 atoms): 14 s on 4 vCPUs (Intel Xeon).", "VASP, BEEF-vdW single point, with its SCF unconverged, 2 runs (54 atoms, 4 k-points, spin-polarised, light settings): 3.2 to 3.5 h each on 32 vCPUs (AMD EPYC).", "VASP, check of an input that wasn't run, unfinished: 1 s on 32 vCPUs (AMD EPYC).", "Together these used 216 vCPU-hours."]}}